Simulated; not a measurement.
{"formula": "KNpVCl6", "space_group": "P-31c", "property": "Bader charges", "method": {"name": "r²SCAN+U (U = 1 eV on Np and 1 eV on V), with Bader's analysis of the density", "program": "our DFT code", "known_error": "In our tests on over 100 crystals, our DFT code's and VASP's mean charges of an element differed by 0.01 e in the median, and by about 0.3 e at most, in perchlorates, where our DFT code's match a calculation with all the electrons."}, "notes": ["A Bader charge is not an oxidation state: in a salt it's usually smaller, and in an alloy it also counts how the atoms share the space.", "Our own script averages the atoms' charges, and gives any maximum of the density on a bond between two like atoms of a non-metal or metalloid to those atoms.", "The values leave out spin–orbit coupling.", "The remaining notes are on the crystal's structure and ground state.", "The ground state's moments on neptunium are the spins alone, without the orbital moments that spin–orbit coupling brings. The real moments on neptunium, and their order, may be quite different, or they may vanish.", "In our tests on five chlorides and bromides, the gap in r²SCAN with a U was up to 1.5 eV too narrow.", "r²SCAN+U can choose the wrong magnetic order, or give one to a crystal that really has none."], "caution": "The crystal's structure or ground state is in some doubt; see the notes after the results.", "values": {"mean_charges_e": {"K": 0.88, "Np": 2.11, "V": 1.46, "Cl": -0.74}, "mean_basin_volumes_Å3": {"K": 22.4, "Np": 21.4, "V": 11.6, "Cl": 34.4}}, "structure": {"cell": {"a": 6.796, "c": 13.743}, "sites": [["K", "2b", 0, 0, 0], ["Np", "2c", "1/3", "2/3", 0.25], ["V", "2d", "2/3", "1/3", 0.25], ["Cl", "12i", 0.0272, 0.3768, 0.6409]], "relaxed_in": "r²SCAN+U (U = 1 eV on Np and 1 eV on V)", "starting_structure": "a calculated one from the Alexandria database"}, "ground_state": {"method": "r²SCAN+U", "program": "our DFT code", "energy_above_hull_meV_per_atom": 49, "magnetic_order": "ferromagnetic", "kind_of_order_is_decided_in_this_method": false}, "notes_on_the_results": {"notes": ["The basins leave out 5% of the cell, where the density is under 0.001 electrons per bohr³.", "The remaining notes are on the crystal's structure and ground state.", "The magnetic order is undecided, since the lowest states are too close to rank with confidence."]}, "run_times": {"this_property": ["Our DFT code, r²SCAN+U single point with Bader charges (18 atoms, 75 k-points, spin-polarised): 28 s on 16 vCPUs (Intel Xeon)."]}}